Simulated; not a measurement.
{"formula": "LiBH3", "space_group": "C2/m", "property": "effective masses", "method": {"name": "r²SCAN without spin–orbit coupling or phonons, as the bare bands' conductivity masses, averaged over each edge's carriers at 300 K", "program": "The DFT code and BoltzTraP2 26.3.1", "known_error": "In our tests against HSE06 with spin–orbit coupling, r²SCAN's mean masses were 8% off for the electrons of 12 semiconductors and 13% off for the holes of nine, which were mostly too light."}, "notes": ["A carrier's mass is the harmonic mean over directions.", "The distance to the next band is the least at one k-point, among the states within 0.1 eV of the edge.", "Coordinates of k are in the reciprocal axes of the conventional cell.", "The remaining notes are on the crystal's structure and ground state.", "The gap in r²SCAN is typically 20 to 30% too narrow, by our tests."], "values": {"electron_mass_mₑ": 0.62, "electron_masses_by_direction_mₑ": {"normal to the ab plane": 0.47, "along b": 0.58, "along a": 1.0}, "electron_density_of_states_mass_mₑ": 1.9, "effective_density_of_conduction_states_at_300_K_per_cm3": 6.4e+19, "conduction_bottom_at": "near k = (0.29, 0.55, 0.06)", "distance_to_the_next_conduction_band_eV": 1.2, "hole_mass_mₑ": 1.2, "hole_masses_by_direction_mₑ": {"at 19° from the normal to the ab plane": 0.48, "along b": 4.2, "at 19° from a": 4.3}, "hole_density_of_states_mass_mₑ": 1.9, "effective_density_of_valence_states_at_300_K_per_cm3": 6.7e+19, "valence_top_at": "zone-boundary point k = (0, 0, 0.5)", "distance_to_the_next_valence_band_eV": 0.85}, "structure": {"cell": {"a": 7.299, "b": 4.285, "c": 4.851, "beta": 106.98}, "sites": [["Li", "4i", 0.1977, 0, 0.2194], ["B", "4i", 0.0914, 0, 0.6645], ["H", "4i", 0.2562, 0, 0.6482], ["H", "8j", 0.0805, 0.2285, 0.8134]], "relaxed_in": "r²SCAN", "starting_structure": "a calculated one from the Alexandria database"}, "ground_state": {"method": "r²SCAN", "program": "dft", "energy_above_hull_meV_per_atom": 10, "magnetic_order": "none"}, "run_times": {"this_property": ["r²SCAN single point with band energies, 4 runs (10 atoms, 144 k-points): from 4 s (bands at 1 k-point) to 8 s (bands at 284 k-points) on 4 vCPUs (Intel Xeon), summing to 25 s.", "r²SCAN single point with band energies, 2 runs (10 atoms, 144 k-points, bands at 320 k-points): 3 to 7 s each on 16 vCPUs (Intel Xeon).", "BoltzTraP2, band interpolation and Boltzmann transport (10 atoms, 2 bands, 687 irreducible k-points): 14 s on 4 vCPUs (AMD EPYC).", "Together these used 5.3 vCPU-minutes."]}}